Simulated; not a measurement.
{"formula": "Na2MgPt2O6", "space_group": "C2/m", "property": "spin–orbit splittings at the band edges", "method": {"name": "r²SCAN with spin–orbit coupling", "program": "dft", "known_error": "In our tests on 11 semiconductors with no atom heavier than tellurium, r²SCAN's split-off energies were typically 5% under the measured ones (in Carrier and Wei, arXiv:cond-mat/0403409), while its gaps are usually too narrow, and its spin splittings have had only one test against measurement (Sakano et al., arXiv:1205.3005)."}, "notes": ["The bands, and so the gap, were made self-consistent with spin–orbit coupling, with no atom moved.", "The crystal has an inversion, which with time reversal keeps every level twofold, so no band's spins are split.", "Coordinates of k are in the reciprocal axes of the conventional cell.", "The remaining notes are on the crystal's structure and ground state.", "In our tests on compounds of Rh, Ir, Pd, Pt or Au with oxygen or a halogen, the gap in r²SCAN was typically 30 to 50% narrower than HSE06's, which may itself be too wide."], "structure": {"cell": {"a": 5.277, "b": 9.269, "c": 5.644, "beta": 108.39}, "sites": [["Na", "4g", 0, 0.1653, 0], ["Mg", "2c", 0, 0, 0.5], ["Pt", "4h", 0, 0.3347, 0.5], ["O", "4i", 0.2698, 0, 0.3071], ["O", "8j", 0.2331, 0.1729, 0.694]], "relaxed_in": "r²SCAN", "starting_structure": "a calculated one from the Alexandria database"}, "values": {"r²SCAN_gap_without_the_coupling_eV": 2.39, "r²SCAN_gap_with_the_coupling_eV": 2.31, "valence_top_at": "zone-boundary point k = (0, 1, 0)", "conduction_bottom_at": "near k = (0.7, 0, −0.32)", "valence_spin_splitting_meV": 0, "valence_spin_splitting_coefficient_α_eV_Å": 0, "conduction_spin_splitting_meV": 0, "conduction_spin_splitting_coefficient_α_eV_Å": 0}, "ground_state": {"method": "r²SCAN", "program": "dft", "energy_above_hull_meV_per_atom": 0, "magnetic_order": "none"}, "notes_on_the_results": {"notes": ["Without the coupling, neither edge is a threefold level that lies clear of the other bands, so no split-off energy is given."]}, "run_times": {"this_property": ["r²SCAN+SOC single point with band energies (11 atoms, 80 k-points, with a search for the band edges over many further k-points): 7 s on 16 vCPUs (AMD EPYC)."]}}